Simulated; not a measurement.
{"title": "CH₃* + H* → CH₄(g), at two bonded surface atoms (Ga–CH₃ and N–H) on GaN(10-10), with one Al atom in the nearest like top site that isn't bonded to the site", "sort": "recombinative desorption", "process": "epitaxy on GaN from the vapour, or its doping, pretreatment or contamination", "equation": "CH₃* + H* → CH₄(g)", "surface": "GaN(10-10), with one Al atom in the nearest like top site that isn't bonded to the site: the unreconstructed m-plane. It is clean but for the reacting site. The site is two bonded surface atoms (Ga and N), of which the first bears CH₃ and the second H. In the equation, * marks a group on the surface.", "series": [{"series": "recombinative desorption, as a guest atom changes (reaction: CH₃* + H* → CH₄(g); crystal: GaN; face: (10-10); cover of the other sites: none; at two bonded surface atoms (Ga–CH₃ and N–H))", "what_changes": "a guest atom", "here": "with one Al atom in the nearest like top site that isn't bonded to the site"}, {"series": "recombinative desorption, as the reaction changes (crystal: GaN; face: (10-10); cover of the other sites: none; site: two bonded surface atoms; a guest atom: with one Al atom in the nearest like top site that isn't bonded to the site)", "what_changes": "the reaction", "here": "CH₃* + H* → CH₄(g), at two bonded surface atoms (Ga–CH₃ and N–H)"}], "method": {"slab": "The slab has 6 atomic layers, and was built at the bulk's r²SCAN+rVV10 lattice constants. Its lowest two layers are held, as is the underside's ending of H. The top's reconstruction and cover were chosen, and weren't tested against others. For this record DFT relaxed all but the 48 held atoms of the slab's 117 (AlGa₄₇CH₂₀N₄₈), in a periodic cell of 12.71 by 10.35 Å at 90° (1.32 nm²) that is 25 Å high.", "dft": "Plane-wave PAW DFT in our DFT code, with a cutoff of 510 eV (around which the plane waves fade out), a 2×2 mesh of k-points shifted from Γ by 0.5 and 0.5 of a step, Gaussian smearing of 0.02 eV and a dipole correction. Each gas is one molecule in a box, at the same cutoff. Structures were converged on r²SCAN+rVV10's own forces, to 0.03 eV/Å unless a doubt says otherwise, by our optimiser, in which a learned potential only chooses the next point. Each energy is then a single point with a search for lower electronic states, magnetic ones included. The values in HSE06-D3(BJ), rev-vdW-DF2, RPBE and ωB97M-V are such single points on r²SCAN+rVV10's structures, and not those methods' own minima or saddles. RPBE has no dispersion term, so can put a state that dispersion binds, as it does a large adsorbed molecule, far too high.", "search": "Paths were searched with the potential PET-MAD (PET-MAD-S 1.6, learned from r²SCAN without spin), with D3(BJ) added. From 1 choice of reacting atoms it relaxed 95 poses with the bonds half made, tried to climb from 1 of them to saddles, and drove the bonds from 10 other starts, and found 11 paths, repeats included. One of the lowest paths was then tried in DFT. Each saddle has a negative curvature in DFT, and was followed down on both sides. A lower path, or another reaction altogether, may exist.", "zero_point_terms": "They are harmonic, from the vibrations of 11 atoms at and around the reacting bonds, with all the others held. Each is for r²SCAN+rVV10's own states, and needn't suit a method whose value is between others.", "warnings": "The optimiser's points go through the program's interface for dynamics, which can warn of a trajectory's energy whenever the search jumps to an unrelated structure. A real change of electronic state at a given structure shows against its single point, and is then listed as a doubt."}, "known_errors": ["This sort of step missed our check against measurements. Against 6 measured barriers to the desorption of H₂ from Si, Ge and diamond, and of HCl and HBr from Ge, with zero-point terms added and the lowest of our mechanisms for each, r²SCAN+rVV10 was off by 0.33 eV on average (15% of their mean size), and too high in 4. On the same structures the error was 0.34 eV (15%) in HSE06-D3(BJ), 0.43 eV (19%) in rev-vdW-DF2, 0.49 eV (21%) in RPBE. Of 8 differences over 0.3 eV between those cases, r²SCAN+rVV10 had the right sign in 8, and was off by 0.63 eV (39%) on average. Most of the references rest on desorption peaks with an assumed prefactor, and are uncertain by about 15%. The largest misses, on diamond, are each for one mechanism. ", "In 94 random steps of this kind, a second search with two to four times the tries found a path more than 0.1 eV lower, or one with no barrier, in 6, where barriers averaged 1.0 eV. Six slower ones hadn't ended, and neither search can find a mechanism that wasn't among its routes.", "On our structures, mostly of non-metals, VASP's single points repeated 133 of r²SCAN+rVV10's barriers to 0.008 eV on average (1% of their mean size), and 159 reaction energies to 0.012 eV (1%). A finer k-mesh moved such values by under 0.01 eV on average (under 1%), and by 0.17 eV at most.", "Energies are electronic ones, extrapolated to no smearing, with no zero-point, thermal or entropy terms and no spin–orbit coupling. They hold for this slab and coverage, and the slab's size wasn't varied for this case."], "reacting_bonds": {"site_and_mechanism": "the two groups join and leave", "bonds_to_form": ["C114–H113"], "bonds_to_break": ["Ga2–C114", "N6–H113"]}, "outcome": "One saddle was found on the path.", "values": [{"quantity": "barrier", "definition": "The energy of the saddle less that of the surface before the step.", "eV": {"r²SCAN+rVV10": 2.4, "HSE06-D3(BJ)": 2.46, "rev-vdW-DF2": 2.34, "RPBE": 2.36, "ωB97M-V": 2.61}, "agreement": "The slab's 4 methods with dispersion span 0.27 eV, or 11% of r²SCAN+rVV10's value.", "zero_point_term_to_add_eV": {"r²SCAN+rVV10": -0.15}}, {"quantity": "reverse barrier", "definition": "The energy of the saddle less that of the path's end.", "eV": {"r²SCAN+rVV10": 1.0, "HSE06-D3(BJ)": 1.0, "rev-vdW-DF2": 1.03, "RPBE": 1.14, "ωB97M-V": 1.14}, "agreement": "The slab's 4 methods with dispersion span 0.14 eV, or 14% of r²SCAN+rVV10's value.", "zero_point_term_to_add_eV": {"r²SCAN+rVV10": -0.11}}, {"quantity": "reaction energy", "definition": "The energy of the products apart less that of the surface before the step. It's negative where the step releases energy. The surface after is the lowest of 2 relaxed forms.", "eV": {"r²SCAN+rVV10": 1.66, "HSE06-D3(BJ)": 1.75, "rev-vdW-DF2": 1.5, "RPBE": 1.11, "ωB97M-V": 1.75}, "agreement": "The slab's 4 methods with dispersion agree on the sign, and span 0.25 eV, or 15% of r²SCAN+rVV10's value. RPBE, without dispersion, has the same sign as r²SCAN+rVV10.", "zero_point_term_to_add_eV": {"r²SCAN+rVV10": -0.08}}, {"quantity": "reaction energy before anything leaves", "definition": "The energy of the path's end less that of the surface before the step.", "eV": {"r²SCAN+rVV10": 1.4, "HSE06-D3(BJ)": 1.46, "rev-vdW-DF2": 1.31, "RPBE": 1.22, "ωB97M-V": 1.47}, "agreement": "The slab's 4 methods with dispersion agree on the sign, and span 0.16 eV, or 11% of r²SCAN+rVV10's value. RPBE, without dispersion, has the same sign as r²SCAN+rVV10.", "zero_point_term_to_add_eV": {"r²SCAN+rVV10": -0.04}}, {"quantity": "desorption energy of what leaves", "definition": "The energy of the products apart less that of the path's end. It includes the surface's relaxation afterwards, and no barrier to it was searched for.", "eV": {"r²SCAN+rVV10": 0.26, "HSE06-D3(BJ)": 0.29, "rev-vdW-DF2": 0.19, "RPBE": -0.11, "ωB97M-V": 0.28}, "agreement": "The slab's 4 methods with dispersion agree on the sign, and span 0.10 eV, or 38% of r²SCAN+rVV10's value. RPBE, without dispersion, has the opposite sign to r²SCAN+rVV10.", "zero_point_term_to_add_eV": {"r²SCAN+rVV10": -0.03}}], "rate_constants": {"about": "log₁₀ of rates in s⁻¹ over one saddle at one site, by harmonic transition-state theory. Each takes its method's energies, and r²SCAN+rVV10's quantum vibrations of the atoms that the zero-point terms cover, with those under 50 cm⁻¹ raised to that. The spread is that of the methods with dispersion. It isn't the whole error, since tunnelling, other paths, anharmonic motion and the other atoms' entropy are left out. None is given where a barrier is too low for the theory, or from a molecule that the method binds by under 3kT. They haven't been checked against measurements, and aren't rates of growth or etching.", "tables": [{"of": "From the surface before the step over the saddle.", "rates": [{"celsius": 700, "log10_per_second": {"r²SCAN+rVV10": 1.4, "HSE06-D3(BJ)": 1.1, "rev-vdW-DF2": 1.7, "RPBE": 1.6, "ωB97M-V": 0.3}, "spread_in_decades": 1.4}, {"celsius": 900, "log10_per_second": {"r²SCAN+rVV10": 3.4, "HSE06-D3(BJ)": 3.2, "rev-vdW-DF2": 3.7, "RPBE": 3.6, "ωB97M-V": 2.5}, "spread_in_decades": 1.2}, {"celsius": 1100, "log10_per_second": {"r²SCAN+rVV10": 4.9, "HSE06-D3(BJ)": 4.7, "rev-vdW-DF2": 5.1, "RPBE": 5.0, "ωB97M-V": 4.1}, "spread_in_decades": 1.0}]}, {"of": "Backwards from the path's end over the saddle. The molecule can desorb instead, so this doesn't rank gases by how readily they react.", "rates": [{"celsius": 700, "log10_per_second": {"r²SCAN+rVV10": null, "HSE06-D3(BJ)": 6.7, "rev-vdW-DF2": null, "RPBE": null, "ωB97M-V": null}}]}]}, "states": {"about": "All of these are r²SCAN+rVV10's, unless a key names another method. An atom's number is its place in the cell, and a bonded neighbour is any atom within about 1.3 times the sum of the covalent radii, which at a saddle can be a mere contact. Energies count from the surface before the step, with any arriving gas far away. An imaginary wavenumber is from DFT's curvature along a direction that the optimiser's model gave, so its size is a lower limit. Stiff vibrations are the harmonic ones above 1300 cm⁻¹, of the atoms around the reacting bonds alone. A slab's gap and edges are those of the whole thin slab at its k-points, surface states and underside included, so they aren't the material's own. Those points omit Γ, so they can overstate even the slab's gap, and serve only to compare states. Where a molecule has no bound empty level, its LUMO is a state of its box. The dipole is the whole cell's, and is positive where its positive end is on top.", "in_order": [{"state": "the surface before the step", "is": "a minimum", "energy_eV": 0.0, "lengths_Å": {"C114–H113": 2.98, "Ga2–C114": 1.96, "N6–H113": 1.02}, "stiff_vibrations_per_cm": [1453, 1460, 3013, 3084, 3127, 3446], "bonded_neighbours_Å": {"Ga2": "C114 1.96, N23 1.98, N22 1.98, N6 1.99", "N6": "H113 1.02, Ga27 1.93, Ga26 1.93, Ga2 1.99", "H113": "N6 1.02", "C114": "H115 1.09, H117 1.09, H116 1.09, Ga2 1.96"}, "bader_charges_e": {"Ga2": 1.57, "N6": -1.48, "H113": 0.35, "C114": -0.42}, "gap_eV": {"r²SCAN+rVV10": 2.71, "HSE06-D3(BJ)": 3.53}, "band_edges_from_the_vacuum_eV": {"r²SCAN+rVV10": {"highest_filled": -5.77, "lowest_empty": -3.05}, "HSE06-D3(BJ)": {"highest_filled": -6.2, "lowest_empty": -2.67}}, "dipole_e_Å": 0.25}, {"state": "the path's start", "is": "a minimum", "energy_eV": 0.0, "lengths_Å": {"C114–H113": 2.98, "Ga2–C114": 1.96, "N6–H113": 1.02}}, {"state": "the saddle", "is": "a saddle", "energy_eV": 2.4, "lengths_Å": {"C114–H113": 1.37, "Ga2–C114": 2.2, "N6–H113": 1.45}, "angles_deg": {"Ga2–C114–H113": 55, "N6–H113–C114": 158}, "imaginary_wavenumber_per_cm": 1510, "stiff_vibrations_per_cm": [1451, 1491, 1701, 2944, 3065, 3132], "bonded_neighbours_Å": {"Ga2": "H113 1.80, N23 1.91, N22 1.91, N6 1.91, C114 2.20", "N6": "Ga27 1.88, Ga26 1.89, Ga2 1.91", "H113": "C114 1.37, Ga2 1.80", "C114": "H117 1.09, H116 1.09, H115 1.10, H113 1.37, Ga2 2.20"}, "bader_charges_e": {"Ga2": 1.65, "N6": -1.62, "H113": 0.35, "C114": -0.47}, "gap_eV": {"r²SCAN+rVV10": 2.67, "HSE06-D3(BJ)": 3.49}, "dipole_e_Å": 0.32}, {"state": "the path's end", "is": "a minimum", "energy_eV": 1.4, "lengths_Å": {"C114–H113": 1.09, "Ga2–C114": 2.9, "N6–H113": 2.77}, "stiff_vibrations_per_cm": [1332, 1357, 1559, 1570, 2969, 3067, 3106, 3147], "bonded_neighbours_Å": {"Ga2": "N6 1.82, N23 1.91, N22 1.91", "N6": "Ga2 1.82, Ga27 1.88, Ga26 1.88", "H113": "C114 1.09", "C114": "H116 1.09, H117 1.09, H113 1.09, H115 1.10"}, "bader_charges_e": {"Ga2": 1.59, "N6": -1.6, "H113": 0.0, "C114": -0.06}, "gap_eV": {"r²SCAN+rVV10": 2.67, "HSE06-D3(BJ)": 3.5}, "dipole_e_Å": 0.32}, {"state": "the surface after the step", "is": "a minimum", "bonded_neighbours_Å": {"Ga2": "N6 1.81, N23 1.90, N22 1.90", "N6": "Ga2 1.81, Ga27 1.88, Ga26 1.89"}, "bader_charges_e": {"Ga2": 1.55, "N6": -1.59}, "gap_eV": {"r²SCAN+rVV10": 2.67, "HSE06-D3(BJ)": 3.49}, "band_edges_from_the_vacuum_eV": {"r²SCAN+rVV10": {"highest_filled": -5.88, "lowest_empty": -3.21}, "HSE06-D3(BJ)": {"highest_filled": -6.28, "lowest_empty": -2.8}}, "dipole_e_Å": 0.17}, {"state": "the leaving gas", "is": "a molecule of CH₄", "lengths_Å": {"C114–H113": 1.09}, "bonded_neighbours_Å": {"H113": "C114 1.09", "C114": "H117 1.09, H115 1.09, H113 1.09, H116 1.09"}, "bader_charges_e": {"H113": -0.01, "C114": 0.02}, "homo_lumo_gap_eV": {"r²SCAN+rVV10": 9.74, "HSE06-D3(BJ)": 10.18}}]}, "structures": {"about": "Positions in Å of the reacting groups and the atoms that hold them, with the vacuum along +z. The slab is periodic in its plane, so two bonded atoms may be printed a cell apart. The minima and saddles are r²SCAN+rVV10's.", "the path's start": "Ga2 4.75 2.52 14.04; N6 4.76 4.50 13.86; N22 3.17 1.94 13.01; N23 6.32 1.93 13.00; Ga26 3.13 5.11 13.02; Ga27 6.39 5.12 13.02; H113 4.77 4.82 14.83; C114 4.75 2.05 15.94; H115 4.75 0.97 16.06; H116 5.64 2.46 16.44; H117 3.87 2.46 16.45", "the saddle": "Ga2 4.75 2.61 13.75; N6 4.76 4.52 13.89; N22 3.14 1.91 13.00; N23 6.35 1.90 12.99; Ga26 3.17 5.12 13.08; Ga27 6.35 5.13 13.07; H113 4.76 3.76 15.13; C114 4.76 2.66 15.94; H115 4.77 1.57 15.80; H116 5.66 2.89 16.52; H117 3.87 2.88 16.53", "the path's end": "Ga2 4.76 2.72 13.67; N6 4.76 4.52 13.89; N22 3.15 1.92 13.01; N23 6.34 1.90 13.00; Ga26 3.17 5.12 13.09; Ga27 6.35 5.13 13.08; H113 4.77 2.86 16.10; C114 4.77 1.81 16.43; H115 4.76 1.09 15.61; H116 5.67 1.64 17.02; H117 3.88 1.64 17.03"}, "run_times": ["relaxations with the learned potential PET-MAD and D3(BJ) (117 atoms): 35 s on 8 vCPUs (AMD EPYC).", "search for the step's paths with the learned potential PET-MAD and D3(BJ) (117 atoms): 1,502 s on 16 vCPUs (Intel Xeon).", "r²SCAN+rVV10 relaxation in our DFT code, with the learned potential PET-MAD choosing the steps, 3 runs (112 to 117 atoms): 103 to 136 s each on 16 vCPUs (AMD EPYC, Intel Xeon).", "r²SCAN+rVV10 single point in our DFT code, with a search for lower electronic states, 7 runs (112 to 117 atoms): 136 to 497 s each on 16 vCPUs (AMD EPYC, Intel Xeon, Intel Xeon 6975P-C).", "r²SCAN+rVV10 search for saddles and their ends in our DFT code, with the learned potential PET-MAD choosing the steps (117 atoms): 854 s on 16 vCPUs (Intel Xeon).", "r²SCAN+rVV10 relaxation of a molecule in our DFT code, with the learned potential PET-MAD choosing the steps (5 atoms): 35 s on 8 vCPUs (Intel Xeon).", "r²SCAN+rVV10 single point of a molecule in our DFT code, with a search for lower electronic states (5 atoms): 82 s on 8 vCPUs (Intel Xeon).", "rev-vdW-DF2 single point of a molecule in our DFT code, with a search for lower electronic states (5 atoms): 14 s on 8 vCPUs (AMD EPYC 9755).", "RPBE single point of a molecule in our DFT code, with a search for lower electronic states (5 atoms): 13 s on 8 vCPUs (AMD EPYC).", "HSE06-D3(BJ) single point of a molecule in our DFT code, with a search for lower electronic states (5 atoms): 21 s on 8 vCPUs (AMD EPYC).", "ωB97M-V single point of a molecule in our DFT code, with a search for lower electronic states (5 atoms): 41 s on 8 vCPUs (AMD EPYC 9755).", "rev-vdW-DF2 single point in our DFT code, with a search for lower electronic states (117 atoms): 249 s on 16 vCPUs (Intel Xeon).", "RPBE single point in our DFT code, with a search for lower electronic states (117 atoms): 89 s on 16 vCPUs (AMD EPYC).", "HSE06-D3(BJ) single point in our DFT code, with a search for lower electronic states (117 atoms): 30 s on one H100.", "ωB97M-V single point in our DFT code, with a search for lower electronic states (117 atoms): 66 s on one H100.", "rev-vdW-DF2 single points on 3 structures in our DFT code, with a search for lower electronic states (117 atoms): 231 s on 16 vCPUs (AMD EPYC).", "RPBE single points on 3 structures in our DFT code, with a search for lower electronic states (117 atoms): 359 s on 16 vCPUs (AMD EPYC 9755).", "HSE06-D3(BJ) single points on 3 structures in our DFT code, with a search for lower electronic states (117 atoms): 86 s on one H100.", "ωB97M-V single points on 3 structures in our DFT code, with a search for lower electronic states (117 atoms): 196 s on one H100.", "r²SCAN+rVV10 force constants by finite differences in our DFT code, 4 runs (112 to 117 atoms): 834 to 3,139 s each on 16 vCPUs (AMD EPYC, Intel Xeon, Intel Xeon 6975P-C).", "r²SCAN+rVV10 force constants by finite differences in our DFT code (5 atoms): 78 s on 8 vCPUs (AMD EPYC 9755)."]}